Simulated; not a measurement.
{"subject": "Diffusion of Pd in place of Ru, with one Ru vacancy, along the Σ3 (111)[1-10] symmetric tilt boundary of RuAl (CsCl type)", "series": ["Vacancies, alone or with a guest, diffusing along the Σ3 (111)[1-10] symmetric tilt boundary of RuAl (CsCl type), in which the moving element changes", "Diffusion of Pd in place of Ru, with one Ru vacancy, along grain boundaries of RuAl (CsCl type), in which the boundary changes"], "method": "Plane-wave PAW r²SCAN, at a cutoff of 450 eV, with no spin–orbit coupling, zero-point energy, tunnelling or entropy. The periodic cell has 112 sites and one defect, 8.4 Å from its images. Its size is fixed, as are the atoms at its second boundary, 12.5 Å away. The perfect crystal's cell has 128 sites, and meshes that are about as dense. A learned potential proposed the defect's forms and the hops between them, some of several atoms at once, within about 4.5 Å of the boundary. An optimiser of ours then relaxed on r²SCAN's forces the forms that might be lowest, and the forms and saddles of the lowest routes, aiming at 0.03 eV/Å, on 6 k-points and with a Gaussian smearing of 0.25 eV. Those runs had no spin. It passed by those of the host's hops that the potential, corrected by the case's DFT results, put about 0.3 eV or more under their route's top. Hops in which atoms pass from site to site in a ring round the cell, or that take an antisite about half its width from the rest of the defect, were left out. Each relaxed hop was traced from end to end, in steps that move no atom by more than about 1 Å, so a short one may have no points but its ends and its top. No frequencies were calculated. Each energy is a single point on 39 k-points, with a search for lower electronic states, extrapolated from a smearing of 0.15 eV. There the program solves a few k-points and interpolates to the rest, and the search's trials take a coarser mesh. The other methods are such single points on r²SCAN's deciding structures, on 39 k-points, scaled to their own volume of RuAl: PBEsol (360 eV, lengths × 0.9975) and RPBE (360 eV, lengths × 1.0131). Lengths, charges and moments are r²SCAN's. A route is a chain of hops that carries Pd on without end, at least partly along the named direction, and its migration barrier is its highest point over that defect's lowest form. A guest and its vacancy or extra atom travel together, within about half the cell's width, so routes on which they part are left out. Of the host's atoms only Ru was sent from site to site, so forms and routes with antisites weren't sought, though any that turned up count. They could raise or lower the barrier. Each migration barrier counts from the lowest state in its own cell, so where the boundary binds the mover it can have a higher one than the crystal and still carry more.", "known_errors": "In random cases without a gap, a second search, twice as hard and on another potential, changed the easiest direction's value by 0.03 eV on average (2% of the mean value), and by over 0.1 eV in 4 of 32, and the other direction's by 0.02 eV on average (1% of the mean value), and by over 0.1 eV in 3 of 32. In tests, mostly of metals' grain boundaries, a new search in a cell of about twice the area changed the easiest direction's value by 0.15 eV on average (8% of the mean value), and by over 0.1 eV in 7 of 12, and the other direction's by 0.13 eV on average (6% of the mean value), and by over 0.1 eV in 3 of 11. One ordered boundary or interface at 0 K isn't a real one, which is more disordered and has many routes. ", "lab_check": "Too few measurements could be compared to pass or fail our migration barriers in conducting compounds. The mean error of r²SCAN was 1.56 eV for 3 loosely measured activation energies of guests in films of TiN (205% of their size, with all of ours too high). Such measurements disagree widely, and a film may have open gaps between its grains.", "clean_boundary": {"method": "r²SCAN", "crystal": "CsCl type", "sigma": 3, "disorientation_deg": 60.0, "energy_J_m2": 1.557, "excess_volume_A": 0.43, "roomiest_hole_radius_A": 2.08, "roomiest_hole_radius_in_the_bulk_A": 1.67, "repeat_in_coincidence_cells": 1, "found_by": "A search of 1,140 trials on interatomic potentials, ranked by the learned PET-MAD, varied the grains' slide, the boundary's number of atoms and its repeat, at the crystal's composition. r²SCAN relaxed the lowest candidates, and this is the lowest of those that ended soundly, or the simplest that ties with it."}, "in_the_perfect_crystal": [{"defect": "Pd in place of Ru, with one Ru vacancy", "searched": {"PET-MAD": {"starts": 20, "forms": 5, "paths": 8}, "r²SCAN": {"forms": 6, "paths": 7, "further_tops_looked_at": 1}}, "forms": [{"form": "A", "Pd": {"neighbours_A": {"Al": [2.64, 2.64, 2.64, 2.64, 2.64, 2.64, 2.64, 2.64], "Ru": [2.94, 2.94, 2.94, 2.94, 2.98]}, "next_atom_beyond_those_A": 4.21, "Voronoi_volume_A3": 14.2, "from_the_nearest_Ru_site_A": 0.0, "Bader_charge_e": -1.64}, "emptiest_Ru_site_before_it_was_emptied": {"neighbours_A": {"Al": [2.58, 2.58, 2.58, 2.58, 2.58, 2.58, 2.58, 2.58], "Ru": [2.98, 2.98, 2.98, 2.98, 2.98, 2.98]}, "next_atom_beyond_those_A": 4.22, "Voronoi_volume_A3": 13.3}, "nearest_atom_to_that_site_now_A": 2.6, "Pd_to_that_A": 2.98, "over_the_lowest_form_eV": {"r²SCAN": 0.0}}, {"form": "B", "Pd": {"neighbours_A": {"Al": [2.63, 2.63, 2.63, 2.63, 2.63, 2.64, 2.64, 2.64], "Ru": [2.96, 2.96, 2.97, 2.97, 2.97, 2.97]}, "next_atom_beyond_those_A": 4.22, "Voronoi_volume_A3": 13.8, "from_the_nearest_Ru_site_A": 0.0, "Bader_charge_e": -1.58}, "emptiest_Ru_site_before_it_was_emptied": {"neighbours_A": {"Al": [2.58, 2.58, 2.58, 2.58, 2.58, 2.58, 2.58, 2.58], "Ru": [2.98, 2.98, 2.98, 2.98, 2.98, 2.98]}, "next_atom_beyond_those_A": 4.22, "Voronoi_volume_A3": 13.3}, "nearest_atom_to_that_site_now_A": 2.6, "Pd_to_that_A": 6.67, "over_the_lowest_form_eV": {"r²SCAN": 0.05}}, {"form": "C", "Pd": {"neighbours_A": {"Al": [2.63, 2.64, 2.64, 2.64, 2.64, 2.64, 2.64, 2.64], "Ru": [2.96, 2.96, 2.96, 2.96, 2.96, 2.96]}, "next_atom_beyond_those_A": 4.22, "Voronoi_volume_A3": 13.8, "from_the_nearest_Ru_site_A": 0.0, "Bader_charge_e": -1.57}, "emptiest_Ru_site_before_it_was_emptied": {"neighbours_A": {"Al": [2.58, 2.58, 2.58, 2.58, 2.58, 2.58, 2.58, 2.58], "Ru": [2.98, 2.98, 2.98, 2.98, 2.98, 2.98]}, "next_atom_beyond_those_A": 4.22, "Voronoi_volume_A3": 13.3}, "nearest_atom_to_that_site_now_A": 2.6, "Pd_to_that_A": 7.31, "over_the_lowest_form_eV": {"r²SCAN": 0.06}}, {"form": "D", "Pd": {"neighbours_A": {"Al": [2.62, 2.63, 2.63, 2.64, 2.64, 2.64, 2.64, 2.64], "Ru": [2.95, 2.95, 2.96, 2.97, 2.97, 2.97]}, "next_atom_beyond_those_A": 4.21, "Voronoi_volume_A3": 13.8, "from_the_nearest_Ru_site_A": 0.01, "Bader_charge_e": -1.57}, "emptiest_Ru_site_before_it_was_emptied": {"neighbours_A": {"Al": [2.58, 2.58, 2.58, 2.58, 2.58, 2.58, 2.58, 2.58], "Ru": [2.98, 2.98, 2.98, 2.98, 2.98, 2.98]}, "next_atom_beyond_those_A": 4.22, "Voronoi_volume_A3": 13.3}, "nearest_atom_to_that_site_now_A": 2.58, "Pd_to_that_A": 4.21, "over_the_lowest_form_eV": {"r²SCAN": 0.08}}], "main_hops": [{"hop": 1, "between_forms": ["A", "A"], "atoms_that_move_A": [["Pd", 2.98]], "Pd_at_the_top": {"neighbours_A": {"Al": [2.4, 2.4, 2.4, 2.4]}, "next_atom_beyond_those_A": 3.29, "Voronoi_volume_A3": 18.1, "Bader_charge_e": -1.35}, "top_over_its_two_ends_eV": {"r²SCAN": [1.82, 1.82]}, "top_over_the_lowest_form_eV": {"r²SCAN": 1.82}}, {"hop": 2, "between_forms": ["B", "C"], "atoms_that_move_A": [["Ru", 2.97]], "Ru_at_the_top": {"neighbours_A": {"Al": [2.38, 2.38, 2.38, 2.38]}, "next_atom_beyond_those_A": 3.29, "Voronoi_volume_A3": 17.7, "Bader_charge_e": -1.57}, "top_over_its_two_ends_eV": {"r²SCAN": [2.09, 2.09]}, "top_over_the_lowest_form_eV": {"r²SCAN": 2.14}}, {"hop": 3, "between_forms": ["D", "B"], "atoms_that_move_A": [["Ru", 2.96]], "Ru_at_the_top": {"neighbours_A": {"Al": [2.38, 2.38, 2.38, 2.38]}, "next_atom_beyond_those_A": 3.28, "Voronoi_volume_A3": 17.7, "Bader_charge_e": -1.57}, "top_over_its_two_ends_eV": {"r²SCAN": [2.07, 2.1]}, "top_over_the_lowest_form_eV": {"r²SCAN": 2.15}}, {"hop": 4, "between_forms": ["A", "D"], "atoms_that_move_A": [["Ru", 2.95]], "Ru_at_the_top": {"neighbours_A": {"Al": [2.38, 2.38, 2.39, 2.39]}, "next_atom_beyond_those_A": 3.27, "Voronoi_volume_A3": 17.7, "Bader_charge_e": -1.58}, "top_over_its_two_ends_eV": {"r²SCAN": [2.23, 2.15]}, "top_over_the_lowest_form_eV": {"r²SCAN": 2.23}}], "lowest_route_in_any_direction": {"hops_in_a_repeat": 9, "repeat_A": 2.98, "highest_hop": 4, "migration_barrier_eV": {"r²SCAN": 2.23, "PBEsol": 2.3, "RPBE": 2.06}}}], "at_the_boundary": [{"defect": "Pd in place of Ru, with one Ru vacancy", "searched": {"PET-MAD": {"starts": 50, "forms": 22, "paths": 66}, "r²SCAN": {"forms": 8, "paths": 4, "further_tops_looked_at": 11}}, "forms": [{"form": "A", "Pd": {"height_A": 0.97, "neighbours_A": {"Al": [2.6, 2.6, 2.6, 2.65, 2.66, 2.66, 2.66], "Ru": [2.95, 2.95, 2.95]}, "next_atom_beyond_those_A": 3.75, "Voronoi_volume_A3": 16.5, "from_the_nearest_Ru_site_A": 0.19, "Bader_charge_e": -1.71}, "emptiest_Ru_site_before_it_was_emptied": {"height_A": 1.16, "neighbours_A": {"Ru": [2.32, 2.83, 2.83, 2.83], "Al": [2.56, 2.56, 2.56, 2.6, 2.7, 2.7, 2.7]}, "next_atom_beyond_those_A": 3.96, "Voronoi_volume_A3": 13.6}, "nearest_atom_to_that_site_now_A": 2.13, "Pd_to_that_A": 2.13, "over_the_lowest_form_eV": {"r²SCAN": 0.0}}, {"form": "B", "Pd": {"height_A": 2.73, "neighbours_A": {"Al": [2.56, 2.56, 2.58, 2.65, 2.69, 2.69, 2.69, 2.73], "Ru": [2.88, 2.88, 2.92, 2.92, 2.97]}, "next_atom_beyond_those_A": 4.14, "Voronoi_volume_A3": 14.0, "from_the_nearest_Ru_site_A": 0.13, "Bader_charge_e": -1.58}, "emptiest_Ru_site_before_it_was_emptied": {"height_A": 1.16, "neighbours_A": {"Ru": [2.32, 2.83, 2.83, 2.83], "Al": [2.56, 2.56, 2.56, 2.6, 2.7, 2.7, 2.7]}, "next_atom_beyond_those_A": 3.96, "Voronoi_volume_A3": 13.6}, "nearest_atom_to_that_site_now_A": 1.76, "Pd_to_that_A": 2.9, "over_the_lowest_form_eV": {"r²SCAN": 0.48}}, {"form": "C", "Pd": {"height_A": 1.21, "neighbours_A": {"Ru": [2.51, 2.82, 2.82, 2.82], "Al": [2.51, 2.56, 2.57, 2.58, 2.66, 2.66, 2.66]}, "next_atom_beyond_those_A": 3.98, "Voronoi_volume_A3": 13.6, "from_the_nearest_Ru_site_A": 0.05, "Bader_charge_e": -1.85}, "emptiest_Ru_site_before_it_was_emptied": {"height_A": 1.16, "neighbours_A": {"Ru": [2.32, 2.83, 2.83, 2.83], "Al": [2.56, 2.56, 2.56, 2.6, 2.7, 2.7, 2.7]}, "next_atom_beyond_those_A": 3.96, "Voronoi_volume_A3": 13.6}, "nearest_atom_to_that_site_now_A": 1.74, "Pd_to_that_A": 4.22, "over_the_lowest_form_eV": {"r²SCAN": 1.13}}, {"form": "D", "Pd": {"height_A": 1.24, "neighbours_A": {"Ru": [2.5, 2.85, 2.85], "Al": [2.51, 2.51, 2.51, 2.59, 2.68, 2.72, 2.72]}, "next_atom_beyond_those_A": 4.04, "Voronoi_volume_A3": 14.2, "from_the_nearest_Ru_site_A": 0.08, "Bader_charge_e": -2.02}, "emptiest_Ru_site_before_it_was_emptied": {"height_A": 2.61, "neighbours_A": {"Al": [2.52, 2.52, 2.52, 2.61, 2.69, 2.69, 2.69, 2.76], "Ru": [2.83, 2.83, 2.83, 3.08, 3.08, 3.08]}, "next_atom_beyond_those_A": 4.22, "Voronoi_volume_A3": 13.5}, "nearest_atom_to_that_site_now_A": 2.37, "Pd_to_that_A": 2.78, "over_the_lowest_form_eV": {"r²SCAN": 1.47}}, {"form": "E", "Pd": {"height_A": 1.24, "neighbours_A": {"Ru": [2.5, 2.83, 2.83, 2.84], "Al": [2.51, 2.56, 2.56, 2.56, 2.7, 2.7, 2.78]}, "next_atom_beyond_those_A": 4.02, "Voronoi_volume_A3": 13.9, "from_the_nearest_Ru_site_A": 0.08, "Bader_charge_e": -1.74}, "emptiest_Ru_site_before_it_was_emptied": {"height_A": 2.61, "neighbours_A": {"Al": [2.52, 2.52, 2.52, 2.61, 2.69, 2.69, 2.69, 2.76], "Ru": [2.83, 2.83, 2.83, 3.08, 3.08, 3.08]}, "next_atom_beyond_those_A": 4.22, "Voronoi_volume_A3": 13.5}, "nearest_atom_to_that_site_now_A": 2.36, "Pd_to_that_A": 4.56, "over_the_lowest_form_eV": {"r²SCAN": 1.55}}], "main_hops": [{"hop": 1, "between_forms": ["D", "B"], "atoms_that_move_A": [["Pd", 2.85]], "Pd_at_the_top": {"height_A": 1.78, "neighbours_A": {"Al": [2.34, 2.35, 2.41, 2.45]}, "next_atom_beyond_those_A": 2.83, "Voronoi_volume_A3": 17.2, "Bader_charge_e": -1.48}, "top_over_its_two_ends_eV": {"r²SCAN": [0.9, 1.89]}, "top_over_the_lowest_form_eV": {"r²SCAN": 2.37}}, {"hop": 2, "between_forms": ["D", "C"], "atoms_that_move_A": [["Ru", 2.85]], "Ru_at_the_top": {"height_A": 1.76, "neighbours_A": {"Al": [2.34, 2.37, 2.45, 2.48], "Ru": [2.55]}, "next_atom_beyond_those_A": 3.02, "Voronoi_volume_A3": 16.5, "Bader_charge_e": -1.61}, "top_over_its_two_ends_eV": {"r²SCAN": [1.4, 1.74]}, "top_over_the_lowest_form_eV": {"r²SCAN": 2.87}}, {"hop": 3, "between_forms": ["E", "C"], "atoms_that_move_A": [["Ru", 2.9], ["Ru", 1.78]], "Ru_at_the_top": {"height_A": 1.76, "neighbours_A": {"Al": [2.36, 2.36, 2.43, 2.48], "Ru": [2.56]}, "next_atom_beyond_those_A": 2.96, "Voronoi_volume_A3": 16.4, "Bader_charge_e": -1.6}, "top_over_its_two_ends_eV": {"r²SCAN": [1.37, 1.79]}, "top_over_the_lowest_form_eV": {"r²SCAN": 2.92}}], "lowest_route_along_[1-10]": {"hops_in_a_repeat": 12, "repeat_A": {"[1-10]": 2.11, "[11-2]": 3.65}, "highest_hop": 3, "migration_barrier_eV": {"r²SCAN": 2.92, "PBEsol": 3.03, "RPBE": 2.79}}, "lowest_route_along_[11-2]": {"hops_in_a_repeat": 12, "repeat_A": {"[1-10]": 2.11, "[11-2]": 3.65}, "highest_hop": 3, "migration_barrier_eV": {"r²SCAN": 2.92, "PBEsol": 3.03, "RPBE": 2.79}}}], "result": {"in the perfect crystal": {"migration_barrier_eV": {"r²SCAN": 2.23, "PBEsol": 2.3, "RPBE": 2.06}}, "along [1-10]": {"migration_barrier_eV": {"r²SCAN": 2.92, "PBEsol": 3.03, "RPBE": 2.79}}, "along [11-2]": {"migration_barrier_eV": {"r²SCAN": 2.92, "PBEsol": 3.03, "RPBE": 2.79}}, "segregation_energy_eV_negative_if_bound": {"r²SCAN": -0.92, "PBEsol": -1.04, "RPBE": -0.92}, "easiest_top_over_the_lowest_state_in_the_perfect_crystal_eV": {"r²SCAN": 2.0, "PBEsol": 2.0, "RPBE": 1.87}, "easiest_direction_less_the_perfect_crystal_eV": {"r²SCAN": 0.69, "PBEsol": 0.74, "RPBE": 0.72}, "agreement": "The methods agree on the sign. In r²SCAN, PBEsol and RPBE the migration barrier is higher along the boundary. They span 0.05 eV, or 7% of the largest.", "with_the_segregation_energy_counted": {"about": "That difference plus the segregation energy is the change in the activation energy of the flux that this defect carries, while it's dilute and in equilibrium with the perfect crystal. A strongly bound one soon fills its sites, and then gains less. Another defect may carry more.", "easiest_direction_less_the_perfect_crystal_eV": {"r²SCAN": -0.23, "PBEsol": -0.3, "RPBE": -0.19}, "agreement": "The methods agree on the sign. In r²SCAN, PBEsol and RPBE that flux has a lower activation energy along the boundary. They span 0.11 eV, or 37% of the largest."}, "log10_rates": {"about": "The common logarithm of (kT/h) exp(−E/kT), per second, with that migration barrier as E. The prefactor is assumed, and entropies and correlation are left out, so it may be off by a few powers of ten. It's for a defect that is already there.", "at_100_C": {"easiest direction": {"r²SCAN": -26.5, "PBEsol": -28.0, "RPBE": -24.8, "spread": 3.2}, "perfect crystal": {"r²SCAN": -17.2, "PBEsol": -18.2, "RPBE": -14.9, "spread": 3.3}}, "at_400_C": {"easiest direction": {"r²SCAN": -8.7, "PBEsol": -9.5, "RPBE": -7.7, "spread": 1.8}, "perfect crystal": {"r²SCAN": -3.5, "PBEsol": -4.1, "RPBE": -2.3, "spread": 1.8}}}}, "structures": {"of": "Pd in place of Ru, with one Ru vacancy, at the boundary, relaxed in r²SCAN", "cell_A": [[8.4373, 0.0, 0.0], [4.2186, 7.3069, 0.0], [0.0, 0.0, 24.9677]], "boundary_at_z_A": 12.48, "symbols": "Al Al Al Al Al Al Al Al Al Al Al Al Ru Ru Ru Ru Ru Ru Ru Ru Al Al Al Al Al Al Al Al Al Al Al Al Al Al Al Al Al Al Al Al Al Al Al Al Al Al Al Al Al Al Al Al Al Al Al Al Al Al Al Al Al Al Al Al Ru Ru Ru Ru Ru Ru Ru Ru Ru Ru Ru Ru Ru Ru Ru Ru Ru Ru Ru Ru Ru Ru Ru Ru Ru Ru Ru Ru Ru Ru Ru Ru Ru Ru Ru Ru Ru Ru Ru Ru Ru Ru Ru Ru Ru Ru Pd", "lowest_form_A": [[4.22, 1.22, 0.0], [2.11, 2.44, 1.96], [2.11, 2.44, 23.01], [6.33, 4.87, 0.0], [4.22, 6.09, 1.96], [4.22, 6.09, 23.01], [8.44, 1.22, 0.0], [6.33, 2.44, 1.96], [6.33, 2.44, 23.01], [10.55, 4.87, 0.0], [8.44, 6.09, 1.96], [8.44, 6.09, 23.01], [2.11, 0.0, 1.16], [2.11, 0.0, 23.81], [4.22, 3.65, 1.16], [4.22, 3.65, 23.81], [6.33, 0.0, 1.16], [6.33, 0.0, 23.81], [8.44, 3.65, 1.16], [8.44, 3.65, 23.81], [2.11, -0.0, 3.78], [4.22, 1.22, 5.38], [2.11, 2.44, 7.14], [2.11, 0.0, 8.86], [4.2, 1.21, 10.55], [2.11, 2.47, 12.5], [4.16, 1.19, 14.42], [2.11, 0.0, 16.07], [2.11, 2.43, 17.83], [4.22, 1.22, 19.58], [2.11, -0.0, 21.19], [4.22, 3.65, 3.76], [6.33, 4.87, 5.38], [4.22, 6.09, 7.14], [4.22, 3.65, 8.74], [6.33, 4.89, 10.55], [4.19, 6.08, 12.5], [6.33, 4.94, 14.42], [4.23, 3.65, 16.24], [4.22, 6.09, 17.83], [6.33, 4.87, 19.58], [4.22, 3.65, 21.21], [6.33, 0.0, 3.76], [8.44, 1.22, 5.38], [6.33, 2.44, 7.14], [6.33, 0.01, 8.74], [8.46, 1.21, 10.55], [6.33, 2.44, 12.47], [8.49, 1.19, 14.42], [6.33, 0.02, 16.24], [6.33, 2.44, 17.82], [8.44, 1.22, 19.58], [6.33, 0.0, 21.21], [8.44, 3.65, 3.76], [10.55, 4.87, 5.38], [8.44, 6.09, 7.14], [8.43, 3.65, 8.74], [10.55, 4.87, 10.54], [8.46, 6.08, 12.5], [10.55, 4.87, 14.44], [8.43, 3.65, 16.24], [8.43, 6.09, 17.84], [10.55, 4.87, 19.6], [8.44, 3.65, 21.21], [4.22, 1.22, 2.62], [2.11, 2.43, 4.5], [2.11, 0.0, 6.29], [4.2, 1.21, 8.02], [2.11, 2.46, 9.9], [2.11, 2.46, 15.08], [4.2, 1.21, 16.94], [2.11, 0.0, 18.67], [2.11, 2.43, 20.47], [4.22, 1.22, 22.35], [6.33, 4.87, 2.62], [4.22, 6.09, 4.5], [4.22, 3.65, 6.25], [6.33, 4.89, 8.02], [4.19, 6.08, 9.9], [4.23, 3.64, 11.33], [4.24, 3.64, 13.65], [4.2, 6.08, 15.08], [6.33, 4.89, 16.94], [4.22, 3.65, 18.72], [4.22, 6.09, 20.47], [6.33, 4.87, 22.35], [8.44, 1.22, 2.62], [6.33, 2.43, 4.5], [6.33, 0.0, 6.25], [8.45, 1.21, 8.02], [6.33, 2.44, 9.88], [6.33, 0.02, 11.33], [6.33, 0.02, 13.65], [6.33, 2.44, 15.06], [8.46, 1.21, 16.94], [6.33, 0.0, 18.72], [6.33, 2.43, 20.46], [8.44, 1.22, 22.35], [10.55, 4.87, 2.62], [8.44, 6.09, 4.5], [8.44, 3.65, 6.25], [10.55, 4.87, 8.0], [8.46, 6.08, 9.9], [8.42, 3.64, 11.33], [8.42, 3.64, 13.65], [8.46, 6.08, 15.08], [10.55, 4.87, 16.98], [8.44, 3.65, 18.72], [8.44, 6.09, 20.47], [10.55, 4.87, 22.35], [2.11, 0.0, 11.51]], "top_of_the_easiest_route_A": [[4.22, 1.22, 0.0], [2.11, 2.44, 1.96], [2.11, 2.44, 23.01], [6.33, 4.87, 0.0], [4.22, 6.09, 1.96], [4.22, 6.09, 23.01], [8.44, 1.22, 0.0], [6.33, 2.44, 1.96], [6.33, 2.44, 23.01], [10.55, 4.87, 0.0], [8.44, 6.09, 1.96], [8.44, 6.09, 23.01], [2.11, 0.0, 1.16], [2.11, 0.0, 23.81], [4.22, 3.65, 1.16], [4.22, 3.65, 23.81], [6.33, 0.0, 1.16], [6.33, 0.0, 23.81], [8.44, 3.65, 1.16], [8.44, 3.65, 23.81], [2.11, -0.0, 3.76], [4.21, 1.22, 5.38], [2.1, 2.43, 7.1], [2.12, -0.02, 8.74], [4.18, 1.35, 10.58], [1.88, 2.29, 12.25], [4.39, 1.06, 14.41], [2.1, -0.04, 16.25], [2.12, 2.44, 17.91], [4.22, 1.22, 19.58], [2.11, -0.0, 21.21], [4.22, 3.65, 3.78], [6.32, 4.87, 5.38], [4.22, 6.08, 7.12], [4.21, 3.66, 8.9], [6.18, 4.8, 10.6], [4.3, 6.19, 12.48], [6.31, 4.89, 14.39], [4.33, 3.72, 16.25], [4.22, 6.08, 17.84], [6.34, 4.87, 19.61], [4.22, 3.66, 21.21], [6.32, -0.0, 3.74], [8.43, 1.22, 5.36], [6.32, 2.44, 7.13], [6.32, 0.0, 8.68], [8.4, 1.23, 10.48], [6.35, 2.46, 12.47], [8.41, 1.26, 14.44], [6.32, 0.0, 16.16], [6.33, 2.44, 17.84], [8.44, 1.22, 19.6], [6.33, -0.0, 21.2], [8.43, 3.65, 3.75], [10.54, 4.86, 5.37], [8.43, 6.09, 7.15], [8.42, 3.66, 8.73], [10.63, 4.78, 10.56], [8.34, 6.15, 12.58], [10.46, 5.11, 14.37], [8.41, 3.67, 16.22], [8.46, 6.1, 17.86], [10.55, 4.88, 19.58], [8.44, 3.66, 21.21], [4.22, 1.22, 2.62], [2.11, 2.43, 4.49], [2.11, -0.01, 6.25], [4.2, 1.23, 8.02], [2.07, 2.43, 9.76], [2.13, 0.23, 13.8], [4.21, 1.25, 16.92], [2.1, 0.01, 18.72], [2.12, 2.44, 20.49], [4.22, 1.22, 22.36], [6.32, 4.87, 2.62], [4.21, 6.08, 4.5], [4.21, 3.65, 6.29], [6.31, 4.86, 8.04], [4.18, 6.1, 9.84], [4.1, 3.63, 12.0], [3.06, 3.0, 14.25], [4.23, 6.05, 15.09], [6.36, 4.88, 16.99], [4.22, 3.66, 18.73], [4.22, 6.09, 20.47], [6.33, 4.87, 22.35], [8.44, 1.22, 2.62], [6.32, 2.43, 4.5], [6.32, -0.01, 6.22], [8.44, 1.22, 7.98], [6.32, 2.42, 9.85], [6.26, -0.03, 11.21], [6.39, 0.05, 13.5], [6.3, 2.49, 15.09], [8.44, 1.22, 16.93], [6.33, 0.0, 18.69], [6.33, 2.43, 20.47], [8.44, 1.22, 22.36], [10.55, 4.87, 2.62], [8.43, 6.09, 4.5], [8.43, 3.66, 6.24], [10.55, 4.86, 8.0], [8.5, 6.08, 9.93], [8.38, 3.73, 11.3], [8.56, 3.64, 13.64], [8.38, 6.07, 15.19], [10.57, 4.84, 16.9], [8.45, 3.64, 18.71], [8.44, 6.09, 20.47], [10.55, 4.87, 22.36], [2.11, -0.06, 11.24]]}, "run_times": ["search for forms and paths on the learned potential PET-MAD (111 atoms): 588 s on 16 vCPUs (AMD EPYC).", "r²SCAN relaxations of forms, paths and saddles in the DFT code, 6 runs (111 atoms): 11 to 79 s each on one H100.", "force constants on the learned potential PET-MAD, from which DFT's optimiser starts, 4 runs (111 atoms): 38 to 75 s each on 8 vCPUs (AMD EPYC, Intel Xeon).", "search for forms and paths on the learned potential PET-MAD, 11 runs (111 to 127 atoms): 2 to 176 s each on 8 vCPUs (AMD EPYC, Intel Xeon).", "r²SCAN single point, with a search for lower electronic states, in the DFT code, 9 runs (111 to 112 atoms): 464 to 1,050 s each on 8 vCPUs (AMD EPYC, AMD EPYC 9755).", "PBEsol stresses of the perfect crystal, for its lattice, in the DFT code (2 atoms): 5 s on 16 vCPUs (AMD EPYC).", "PBEsol single point, with a search for lower electronic states, in the DFT code, 4 runs (111 to 112 atoms): 267 to 390 s each on 8 vCPUs (AMD EPYC, AMD EPYC 9755).", "RPBE stresses of the perfect crystal, for its lattice, in the DFT code (2 atoms): 5 s on 16 vCPUs (AMD EPYC).", "RPBE single point, with a search for lower electronic states, in the DFT code, 4 runs (111 to 112 atoms): 218 to 383 s each on 8 vCPUs (AMD EPYC, AMD EPYC 9755).", "r²SCAN relaxations of forms, paths and saddles in the DFT code, 12 runs (127 atoms): 202 to 714 s each on 8 vCPUs (AMD EPYC 9755).", "r²SCAN single point, with a search for lower electronic states, in the DFT code, 8 runs (127 atoms): 33 to 62 s each on one H100.", "PBEsol single point, with a search for lower electronic states, in the DFT code, 3 runs (127 atoms): 20 to 25 s each on one H100.", "RPBE single point, with a search for lower electronic states, in the DFT code, 3 runs (127 atoms): 19 to 27 s each on one H100.", "r²SCAN single point, with a search for lower electronic states, in the DFT code (128 atoms): 28 s on one H200.", "PBEsol single point, with a search for lower electronic states, in the DFT code (128 atoms): 17 s on one H200.", "RPBE single point, with a search for lower electronic states, in the DFT code (128 atoms): 17 s on one H200."]}